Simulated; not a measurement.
{"formula": "NiRh3Zn4", "space_group": "P4/mmm", "property": "optical response and colour of a metal", "method": {"name": "r²SCAN", "program": "dft", "known_error": "In our tests on 21 metals, its reflectance near 633 nm missed the measured one by 4 percentage points in the median, but by 19 to 28 in copper, TiN and AuAl₂, and in an earlier test by 38 in VN."}, "notes": ["The spectrum is that of independent particles, without local fields or spin–orbit coupling. The free electrons' damping isn't calculated, but taken as 0.1 eV. The transitions between bands are smeared by 0.1 eV, and their lifetimes, which would smooth peaks and dips, are left out.", "A reflectance is a flat surface's at normal incidence, and the colour is that of its mirror reflection in daylight. They and ε are means over polarisations. The film is free-standing and has that mean ε, and the sunlight is AM1.5G. The sphere is far smaller than the wavelength, and a value for a range is a mean over photon energy.", "The lowest plasmon is taken as the first energy at which ε₁ rises through zero with an ε₂ under 2, or under 5 if that zero is sharp. The strongest peak of energy loss can lie far higher. Over 8 eV ε₁ often grazes zero, so the plasmon can be many eV wide, and another zero could have counted. Its energy hasn't been tested against measurement."], "structure": {"cell": {"a": 2.969, "c": 11.689}, "sites": [["Ni", "1a", 0, 0, 0], ["Rh", "1b", 0, 0, 0.5], ["Rh", "2g", 0, 0, 0.2418], ["Zn", "2h", 0.5, 0.5, 0.1163], ["Zn", "2h", 0.5, 0.5, 0.3715]], "relaxed_in": "r²SCAN", "starting_structure": "a calculated one from the Alexandria database"}, "values": {"unscreened_plasma_energy_of_free_electrons_eV": 5.73, "least_unscreened_plasma_energy_over_polarisations_eV": 4.74, "polarisation_of_plasmon_and_onset": "across c", "lowest_plasmon_eV": 18.5, "interband_onset_eV": null, "reflectance_percent": {"450 nm": 51, "550 nm": 52, "633 nm": 55, "650 nm": 55}, "permittivity_at_633_nm": {"ε1": -3.8, "ε2": 15}, "interband_ε2": {"0.5 eV": 57, "0.75 eV": 29, "1 eV": 21, "1.25 eV": 17, "1.5 eV": 15, "2 eV": 15, "3 eV": 10, "5 eV": 6.1}, "plasmonic_quality_−ε1/ε2_at_633_nm": 0.25, "colour_CIELAB": {"L*": 78, "a*": 1, "b*": 1, "C*": 2}, "sunlight_absorbed_by_an_opaque_piece_percent": 37, "daylight_through_a_10_nm_film_percent": 30, "width_of_hyperbolic_range_eV": 0.0, "absorption_of_a_small_sphere_in_water_um2_per_um3": {"400 to 700 nm": 20, "700 to 1350 nm": 6.5}, "mean_interband_ε2_from_800_to_2500_nm": 24}, "ground_state": {"method": "r²SCAN", "program": "dft", "energy_above_hull_meV_per_atom": 5, "magnetic_order": "none"}, "notes_on_the_results": {"notes": ["The DFT code found the electrons' ground state again for the spectrum, with its own PAW datasets, at the structure that an earlier build had relaxed. The spectrum's ε₁ includes, at each photon energy, the part from the empty bands above those that are summed, and from the atoms' cores where their datasets allow that.", "The free electrons' plasma energy is 5.73 eV (6.2 across c and 4.7 along c). The plasmon is given for light polarised across c, where the crystal conducts best. That polarisation's ε₁ first rises through zero at 4.42 eV, but with an ε₂ of 6.1 that is too damped to count as a plasmon. The lowest zero that is sharp, or has little loss, is the plasmon at 18.50 eV.", "Up to 8 eV, the mean ε₂ of the transitions between bands has a local peak of 7.3 at 5.7 eV. For light polarised across c, the ε₂ of the transitions between bands is already over 1 at 0.3 eV, the lowest energy that is looked at, so no onset is given. A clear window, in which it stays under 1 just above the plasmon, is looked for only where the plasmon lies under 5 eV.", "At 633 nm, depending on the polarisation, it reflects 54% across c and 57% along c, a contrast of 3 points.", "The absorption of a small sphere of it in water has no strong, clear peak between 0.5 and 5 eV, but rises to 57 μm² per μm³ by 5 eV. The sphere's plasmon needs ε₁ near −3.5 and a small ε₂.", "From 5.36 eV to 5.79 eV, ε₁ is negative for one polarisation and positive for another, and that is the widest of several such stretches. But to count as hyperbolic it has to be larger in size than ε₂ in both, and no such range is 0.05 eV wide. Within that stretch it comes nearest at 5.60 eV, where ε is 2.2 + 7.4i across c and −1.4 + 6.8i along c.", "ε₁ only grazes zero at the plasmon of 18.50 eV, so a small change in ε₁ would remove that crossing. From 17.66 eV, where it turns negative, up to the plasmon, it stays within 0.03 of zero."]}, "run_times": {"this_property": ["r²SCAN single point with independent-particle optics (8 atoms, 576 k-points, 56 empty bands, k·p interpolation between 288 of the k-points): 56 s on 16 vCPUs (Intel Xeon)."]}}